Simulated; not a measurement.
{"formula": "ZnNi2O4", "space_group": "I4_1/a", "property": "lattice thermal conductivity", "of": {"temperature_K": 300}, "method": {"name": "the phonons' Boltzmann equation with three-phonon, four-phonon and isotope scattering but none by spins, and wave-like tunnelling between branches, on forces from r²SCAN+U", "program": "The DFT code, phono3py 4.13 and FourPhonon 1.3, with our own scripts for the force constants", "known_error": "In our test of r²SCAN near 300 K on 44 crystals that are bonded in three dimensions, it lay typically 13% above single crystals' measured values and 50% above polycrystals', and one in ten was off by a factor of 2. None of those was a metal or a magnet, or held hydrogen."}, "notes": ["The crystal is taken as perfectly ordered, and any mixing of its elements on one kind of site, as in a solid solution, would usually lower the conductivity, and greatly if their masses differ widely.", "The conductivity is a mean over directions, for the perfect lattice as it is at 0 K, whether or not that survives to this temperature.", "The force constants were fitted to the forces in 100 randomly displaced supercells, without the long-range forces of Born charges, for which the crystal's gap in r²SCAN+U is too narrow.", "The forces are those of the ferromagnetic state that was calculated, at 0 K. Heat that the spins carry is left out, and so is their scattering of phonons. That scattering would lower the lattice's part, above all where the spins are disordered. In our test at 300 K, MnF₂, MnO and MnTe, and NiO and Fe₂O₃ with a U, came out at 0.7 to 1.4 times their measured conductivities, but Cr₂O₃ at 3.4 times.", "The strongest bonds set the cubic forces' share, which says little of a loosely held atom.", "The carriers' medians are weighted by the heat that each mode carries, and that of the free path needn't be the product of the other two. These medians follow whichever modes still carry the heat, so more scattering can raise them.", "Branches are counted from the lowest at each wavevector.", "The phonons' mesh has 490 wavevectors, and a listed mode's share of the heat is that of all its equivalent wavevectors together. The modes nearest Γ also stand for the longer waves that the mesh misses, so their shares, and those of the lowest frequencies, depend on the mesh.", "Tunnelling between branches is in the conductivity, and is left out of the shares of the heat and of the medians.", "The grains' walls are taken to scatter every phonon. The values by axis within one grain have the bulk crystal's tunnelling.", "The heat capacity and the diffusivity too are the vibrations' alone.", "Wavevectors q are in the reciprocal axes of the conventional cell.", "The remaining notes are on the crystal's structure and ground state.", "In our tests on oxides, the gap in r²SCAN with a U missed measured ones by 0.5 eV on average, and was about as often too wide as too narrow.", "r²SCAN+U can choose the wrong magnetic order, or give one to a crystal that really has none."], "structure": {"origin_choice": 2, "cell": {"a": 5.861, "c": 8.013}, "sites": [["Zn", "4a", 0, 0.25, 0.125], ["Ni", "8d", 0, 0, 0.5], ["O", "16f", 0.0225, 0.0224, 0.7356]], "relaxed_in": "r²SCAN+U (U = 2.4 eV on Ni)", "starting_structure": "a calculated one from the Materials Project"}, "values": {"conductivity_W_per_m_K": 22, "conductivity_by_axis_W_per_m_K": {"a": 22, "b": 22, "c": 23}, "isotopically_pure_conductivity_W_per_m_K": 23, "conductivity_in_100_nm_grains_W_per_m_K": 11, "conductivity_by_axis_within_one_100_nm_grain_W_per_m_K": {"a": 10, "b": 10, "c": 11}, "frequency_below_which_heat_is_carried_in_100_nm_grains_cm-1": {"50%": 103, "90%": 261}, "percent_of_heat_by_the_lowest_three_branches_in_100_nm_grains": 73, "lattice_thermal_diffusivity_mm2_per_s": 7.0, "isochoric_heat_capacity_MJ_per_m3_K": 3.15, "heat_carriers": {"median_free_path_nm": 110, "median_speed_km_per_s": 3.7, "median_lifetime_ps": 26, "percent_of_heat_capacity_that_carries_half_the_heat": 0.79}, "frequency_below_which_heat_is_carried_cm-1": {"50%": 74, "90%": 206}, "percent_of_heat_by_frequency_cm-1": {"0 to 50": 23, "50 to 100": 46, "100 to 150": 17, "150 to 200": 3, "200 to 250": 5, "250 to 300": 2, "over 300": 3}, "percent_of_heat_by_branch": {"1": 25, "2": 38, "3": 24, "4": 1, "5": 1, "6": 1, "7 to 42": 11}, "modes_that_carry_the_most_heat": [{"branch": 3, "at": "q = (1/7, 0, 0)", "equivalent_wavevectors": 4, "frequency_cm-1": 56, "speed_km_per_s": 6.8, "lifetime_ps": 61, "percent_of_heat": 5.7}, {"branch": 2, "at": "q = (1/7, 0, 0)", "equivalent_wavevectors": 4, "frequency_cm-1": 33, "speed_km_per_s": 4.0, "lifetime_ps": 170, "percent_of_heat": 5.6}, {"branch": 3, "at": "q = (1/7, 0, 1/5)", "equivalent_wavevectors": 8, "frequency_cm-1": 83, "speed_km_per_s": 6.8, "lifetime_ps": 28, "percent_of_heat": 4.8}, {"branch": 2, "at": "q = (1/7, 1/7, 1/5)", "equivalent_wavevectors": 8, "frequency_cm-1": 55, "speed_km_per_s": 3.8, "lifetime_ps": 74, "percent_of_heat": 3.5}, {"branch": 1, "at": "q = (1/7, 1/7, 0)", "equivalent_wavevectors": 4, "frequency_cm-1": 43, "speed_km_per_s": 3.7, "lifetime_ps": 120, "percent_of_heat": 3.0}, {"branch": 2, "at": "q = (1/7, 0, 1/5)", "equivalent_wavevectors": 8, "frequency_cm-1": 40, "speed_km_per_s": 3.5, "lifetime_ps": 62, "percent_of_heat": 2.8}, {"branch": 2, "at": "q = (0, 0, 1/5)", "equivalent_wavevectors": 2, "frequency_cm-1": 33, "speed_km_per_s": 3.9, "lifetime_ps": 140, "percent_of_heat": 2.4}, {"branch": 1, "at": "q = (0, 0, 1/5)", "equivalent_wavevectors": 2, "frequency_cm-1": 33, "speed_km_per_s": 3.9, "lifetime_ps": 140, "percent_of_heat": 2.4}], "heat_capacity_weighted_anharmonic_linewidth_percent_of_frequency": 1.0, "cubic_forces_at_classical_thermal_displacements_percent_of_harmonic": 15, "four_phonon_percent_of_heat_carrying_phonons_scattering": 3, "tunnelling_percent_of_conductivity": 2}, "ground_state": {"method": "r²SCAN+U", "program": "dft", "energy_above_hull_meV_per_atom": 0, "magnetic_order": "ferromagnetic"}, "notes_on_the_results": {"notes": ["The conductivity would be 3% higher without four-phonon scattering, and 1% lower in the relaxation-time approximation.", "Our own correction for the longest sound waves, which phono3py's mesh samples poorly, gives 16% of the conductivity.", "Tunnelling isn't calculated again for the mean values without four-phonon scattering, with one isotope of each element and in grains, but is held at 0.37 W/(m K).", "By the fitted force constants, the lowest optical mode at Γ is 167 cm⁻¹, moving the atoms mostly perpendicular to c, with 89% of its kinetic energy on Zn and 11% on O; and the lowest mode of the waves that double the cell, at q = (1/2, 0, 1/2), is 92 cm⁻¹, with 51% of its kinetic energy on Ni, 27% on O and 21% on Zn.", "A separate calculation of its harmonic spectrum, by frozen waves, found no imaginary mode at its own wavevectors."]}, "run_times": {"this_property": ["Drawing of randomly displaced supercells: 2 s on 4 vCPUs (AMD EPYC).", "r²SCAN+U single point, 104 runs (spin-polarised): from 48 s (42 atoms, 45 k-points) to 5.1 min (70 atoms, 72 k-points) on 16 vCPUs (AMD EPYC), summing to 3.4 h.", "phono3py and FourPhonon, phonon Boltzmann transport with three-phonon scattering and randomly sampled four-phonon processes, after a fit of force constants to given forces (14 atoms, 490 three-phonon q-points): 3.6 min on 16 vCPUs (Intel Xeon).", "Together these used 55 vCPU-hours."]}}